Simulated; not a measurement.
{"formula": "CsRb2UCl6", "space_group": "P2_1/c", "property": "magnetic ordering temperature, exchange couplings and magnons", "method": {"name": "r²SCAN+U (U = 1 eV on uranium) fit to collinear orders' energies, with a classical Monte Carlo", "program": "The DFT code and UppASD 6.0.2", "known_error": "Our tests had too few crystals with such spins to give its error."}, "notes": ["These values belong to the calculated collinear order, which may well not be the real one, and another order would have others.", "The couplings are from the energies of collinear orders, with the relaxed crystal held. 13 runs were made, in cells of up to 40 atoms. The k-meshes have 8 to 12 points.", "The remaining notes are on the crystal's structure and ground state.", "The ground state's moments on uranium are the spins alone, without the orbital moments that spin–orbit coupling brings. The real moments on uranium, and their order, may be quite different, or they may vanish.", "In our tests on UO₂, CeO₂ and CeF₃, the gap in r²SCAN+U was about 1 to 3 eV too narrow (against the measured gaps in Chen and Kaltsoyannis, J. Phys. Chem. C 126, 11426, 2022; Lukens et al., Chemical Science, 2023; and Itoh et al., Journal of Luminescence, 2009).", "With spin–orbit coupling a gap in r²SCAN+U is usually too narrow, so it needn't be nearer the real one than the gap without.", "r²SCAN+U can choose the wrong magnetic order, or give one to a crystal that really has none."], "caution": "Some of these results are doubtful; see the notes after them.", "values": {"curie_temperature_K": null}, "structure": {"cell": {"a": 7.883, "b": 8.578, "c": 13.21, "beta": 122.69}, "sites": [["Cs", "2a", 0, 0, 0], ["Rb", "4e", 0.2059, 0.0668, 0.7316], ["U", "2d", 0.5, 0, 0.5], ["Cl", "4e", 0.1657, 0.1652, 0.4558], ["Cl", "4e", 0.2465, 0.7407, 0.4009], ["Cl", "4e", 0.4216, 0.0897, 0.2769]], "relaxed_in": "r²SCAN+U (U = 1 eV on uranium)", "starting_structure": "a calculated one from the Alexandria database"}, "ground_state": {"method": "r²SCAN+U", "program": "dft", "energy_above_hull_meV_per_atom": 27, "magnetic_order": "ferromagnetic", "kind_of_order_is_decided_in_this_method": false}, "notes_on_the_results": {"notes": ["The fit is too poor for any of the figures below to be given as a value. Such a misfit comes from couplings of more than two spins, from orbitals that are filled differently in different orders, or from longer couplings than could be fitted.", "They are fitted to E = −Σ J e·e over pairs of unit vectors, so a positive J favours parallel spins. There are 4 couplings, out to 8.6 Å, which take in those of longer bonds. Of the couplings, 2 are too small to tell from none, and taken as none. The fit misses the energies by 0.00 meV per spin, where those energies span 0.02 meV per spin. The spins are U 3.0 μB, by the orders' net moments. Spin–orbit coupling is left out, and the functional describes the f moments of U badly, so what follows may be far from the truth.", "No coupling reaches 0.01 meV, so its spins are as good as free, and there are no values.", "The remaining notes are on the crystal's structure and ground state.", "The magnetic order is undecided, since the lowest states are too close to rank with confidence. The spins lie 7.9 Å or more apart and hardly couple, so they would be paramagnetic at all but the lowest temperatures."]}, "run_times": {"this_property": ["r²SCAN+U single point, 12 runs (spin-polarised): from 27 s (20 atoms, 12 k-points) to 2.2 min (40 atoms, 9 k-points) on 16 vCPUs, summing to 13 min.", "r²SCAN+U single point (20 atoms, 12 k-points, spin-polarised): 1.9 min on 4 vCPUs (Intel Xeon).", "Together these used 3.6 vCPU-hours."]}}